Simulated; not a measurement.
{"formula": "CaMgIn3", "space_group": "I-4m2", "property": "Bader charges", "method": {"name": "r²SCAN, with Bader's analysis of the density", "program": "our DFT code", "known_error": "In our tests on over 100 crystals, our DFT code's and VASP's mean charges of an element differed by 0.01 e in the median, and by about 0.3 e at most, in perchlorates, where our DFT code's match a calculation with all the electrons."}, "notes": ["Sites are numbered by element in the order of the structure's list, and are given only where an element's atoms differ by 0.05 e or more.", "A Bader charge is not an oxidation state: in a salt it's usually smaller, and in an alloy it also counts how the atoms share the space.", "Our own script averages the atoms' charges, and gives any maximum of the density on a bond between two like atoms of a non-metal or metalloid to those atoms.", "Electrons between the atoms, as in an electride, count as an atom's unless the density has a maximum there."], "values": {"mean_charges_e": {"Ca": 1.41, "Mg": 1.45, "In": -0.95}, "charges_of_unlike_sites_e": {"In1": -0.48, "In2": -1.19}, "mean_basin_volumes_Å3": {"Ca": 17.2, "Mg": 8.3, "In": 36.0}}, "structure": {"cell": {"a": 4.586, "c": 12.696}, "sites": [["Ca", "2a", 0, 0, 0], ["Mg", "2c", 0, 0.5, 0.25], ["In", "2d", 0, 0.5, 0.75], ["In", "4e", 0, 0, 0.3913]], "relaxed_in": "r²SCAN", "starting_structure": "a calculated one from the Alexandria database"}, "ground_state": {"method": "r²SCAN", "program": "our DFT code", "energy_above_hull_meV_per_atom": 43, "magnetic_order": "none"}, "run_times": {"this_property": ["Our DFT code, r²SCAN single point with Bader charges (5 atoms, 800 k-points): 16 s on 4 vCPUs (AMD EPYC)."]}}